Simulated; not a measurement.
{"formula": "HfNbCAs", "space_group": "P6_3mc", "property": "relaxed structure and formation energy", "method": {"name": "r²SCAN", "program": "dft", "known_error": "On compounds other than oxides and halides in our tests, it missed measured formation enthalpies by 0.06 eV per atom and volumes by 1.6% on average. Its competing phases and elements may have used any of our builds. Put on one zero, their energies agreed within 0.13 meV per atom in nine of ten, but about one magnetic run in fifty ended in another state."}, "notes": ["A learned potential took the relaxation's first steps, and DFT finished it. No distortion of lower symmetry was looked for, except any that an order of spins or orbitals brings, so the crystal may be unstable against one.", "The values with spin–orbit coupling rest on a further run, with no atom moved. All the others leave it out.", "The hull is built from a list of measured and predicted phases of these elements, in the same method. Most of those were relaxed by a learned potential and then loosely by DFT, which in a few left the potential's cell as it was.", "In our tests the cohesive energies of 22 transition metals missed by 0.4 eV per atom on average, and a compound carries its elements' errors in proportion.", "The states at the Fermi level are averaged over about 0.1 eV."], "caution": "Some of these results are doubtful; see the notes after them.", "values": {"formation_energy_eV_per_atom": -0.952, "energy_above_hull_meV_per_atom": 0, "cohesive_energy_eV_per_atom": 6.77, "band_gap_eV": 0.0, "states_at_fermi_level_per_eV_per_atom": 0.16, "unenhanced_sommerfeld_coefficient_mJ_per_K2_per_mol_of_atoms": 0.38, "density_g_per_cm3": 9.92, "volume_Å3_per_atom": 14.99, "magnetic_order": "none", "formation_energy_with_spin_orbit_eV_per_atom": -0.953, "band_gap_with_spin_orbit_eV": 0.0, "states_at_fermi_level_with_spin_orbit_per_eV_per_atom": 0.15, "dimensions_of_bonding": 3, "is_polar": true, "nearest_neighbours_Å": {"Nb–C": 2.27, "Hf–C": 2.28, "Nb–As": 2.64}, "neighbours": {"Hf": "3 C at 2.28 Å, 3 As at 2.74 Å, 3 Nb at 3.07 Å and 6 Hf at 3.37 Å [HfC₃As₃ octahedron, angles 76 to 95°]", "Nb": "3 C at 2.27 Å, 3 As at 2.64 Å, 3 Hf at 3.07 Å and 6 Nb at 3.37 Å [NbC₃As₃ octahedron, angles 79 to 96°]", "C": "3 Nb at 2.27 Å and 3 Hf at 2.28 Å", "As": "3 Nb at 2.64 Å and 3 Hf at 2.74 Å"}, "lowest_mixture_of_other_formulas": [{"formula": "Hf3C2As", "space_group": "P6_3/mmc", "share_of_atoms": 0.5, "formation_energy_eV_per_atom": -1.114, "structure_is_from": "OQMD"}, {"formula": "Nb3CAs2", "space_group": "P6_3/mmc", "share_of_atoms": 0.5, "formation_energy_eV_per_atom": -0.782, "structure_is_from": "our own calculations"}], "energy_above_that_mixture_meV_per_atom": -4}, "structure": {"cell": {"a": 3.372, "c": 12.177}, "sites": [["Hf", "2b", "1/3", "2/3", 0], ["Nb", "2b", "1/3", "2/3", 0.3054], ["C", "2a", 0, 0, 0.4019], ["As", "2b", "1/3", "2/3", 0.6586]], "relaxed_in": "r²SCAN", "before_relaxation": {"source": "a calculated one from the Open Quantum Materials Database", "space_group": "P6_3mc", "cell": {"a": 3.372, "c": 12.303}, "sites": [["Hf", "2b", "1/3", "2/3", 0], ["Nb", "2b", "1/3", "2/3", 0.3062], ["C", "2a", 0, 0, 0.4027], ["As", "2b", "1/3", "2/3", 0.6586]]}}, "notes_on_the_results": {"notes": ["Through its 3 C and 3 As, Hf shares a face with 1 Nb, edges with 6 Hf and 3 Nb, and corners with 9 Nb. Through its 3 C and 3 As, Nb shares a face with 1 Hf, edges with 3 Hf and 6 Nb, and corners with 9 Hf.", "The formation energy is relative to hcp Hf, bcc Nb, graphite and black As (not its usual form).", "Another structure of this formula, one from OQMD in space group P-3m1, lies 3 meV per atom below the crystal, which counts as a tie, and has nearly the same volume.", "No lower state came from starting with parallel spins.", "Its electrons could fill whole bands, but these overlap the next by at least 0.95 eV."]}, "run_times": {"relaxation_and_ground_state": ["The learned potential PET-MAD, first guess at the structure, which DFT may not use (8 atoms): 17 s on 4 vCPUs (AMD EPYC).", "r²SCAN single point, 5 runs (8 atoms): from 9 s (363 k-points, light settings) to 24 s (900 k-points) on 4 vCPUs (AMD EPYC), summing to 80 s.", "r²SCAN relaxation (8 atoms, 363 k-points, 5 steps): 22 s on 4 vCPUs (AMD EPYC).", "r²SCAN relaxation (8 atoms, 900 k-points, 4 steps): 13 s on 16 vCPUs (AMD EPYC).", "r²SCAN single point with band energies (8 atoms, 576 k-points, bands at 180 k-points): 32 s on 4 vCPUs (AMD EPYC).", "r²SCAN single point with density of states (8 atoms, 243 k-points, 1,944-point k-mesh for the density of states): 21 s on 4 vCPUs (AMD EPYC).", "r²SCAN+SOC single point with density of states (8 atoms, 243 k-points, 1,944-point k-mesh for the density of states): 26 s on 16 vCPUs (AMD EPYC).", "Together these used 22 vCPU-minutes."]}}